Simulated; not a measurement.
{"material": "amorphous In₃₈Ga₃₂Zn₃₀ oxide", "family": "amorphous oxide semiconductors", "design": {"base": "In", "second": "Ga", "second_percent": 32, "third": "Zn", "third_percent": 30, "fourth": null, "fourth_percent": 0}, "nominal_atomic_percent": {"Ga": 13.62, "In": 16.17, "O": 57.45, "Zn": 12.77}, "method": "One cell of this glass, which learned potentials quenched from the melt and DFT then relaxed. One cell's values scatter about the glass's. Springs kept the hot anions from pairing. So fast a quench leaves more disorder than a real glass has, and the composition may really crystallise or unmix. VASP then calculated the cells in r²SCAN+rVV10 at one k-point, without spin. A cell counts as relaxed if no force is over 0.15 eV/Å. A learned potential proposes how the ions follow a strain or a field, and directions in which it slides are pinned. That can leave one cell's modulus a fifth too high. The moduli are Voigt's averages, an upper bound. Neighbours are counted within 1.32 times the cation's usual distance to its three nearest anions, and their means are over the cations. The mean bond length averages each kind of bond's median. The formation energy is from the elements' crystals and molecules, whose runs had their own cutoff and k-meshes, with no correction. The electrons' responses are plain r²SCAN's. ε∞ is from our DFT code, by perturbation theory on a 3×3×3 mesh, with the cells as VASP had relaxed them. The ions' part of κ is VASP's, with Born charges from a finite field at one k-point. The spectrum is VASP's, of independent electrons on a 3×3×3 mesh, with the empty bands raised by HSE06's shift. Tauc's line is fitted where α is 30,000 to 200,000 per cm, and no gap is given where it ends well below the cells' lowest transitions. The index is at 633 nm, from our DFT code's ε∞, with that spectrum's dispersion.", "check_against_measurements": {"summary": "Against measurements on dense films and bulk glasses of oxides and oxynitrides, this method's mean error, and its root-mean-square error in a change, were: density 1% low and 5% (45 cases); Young's modulus 18% low and 21% (29 cases); index 1% high and 3% (34 cases); dielectric constant κ 3% low and 37% (76 cases); Tauc gap 13% low and 23% (31 cases, and 1 with no value). Over amorphous materials of all sorts, they were 1% high and 2% for 50 bond lengths, and 1% high and 13% for 53 coordination numbers. No formation energy or thermal conductivity was compared. Those cases had ε∞ from VASP's finite field at one k-point, so the index and κ with our DFT code's ε∞ haven't been compared with measurements.", "properties": {"density": {"bar": "met", "least_change_taken_as_resolved": "12%"}, "Young's modulus": {"bar": "missed, with an error in a change of 21% (23% among films), against a bar of 11% and 64% for predicting no change", "least_change_taken_as_resolved": "26%"}, "refractive index": {"bar": "missed, with an error in a change of 4.1% among films, against a bar of 3.5% and 19% for predicting no change", "least_change_taken_as_resolved": "7%"}, "dielectric constant κ": {"bar": "missed, with an error in a change of 37% (45% among films), against a bar of 15% and 90% for predicting no change", "least_change_taken_as_resolved": "57%"}, "mean bond length": {"bar": "missed, with an error in a change of 2.7% among films, against a bar of 2% and 22% for predicting no change", "least_change_taken_as_resolved": "4%"}, "mean coordination number": {"bar": "missed, with an error in a change of 13% (15% among films), against a bar of 10% and 69% for predicting no change", "least_change_taken_as_resolved": "17%"}}}, "atoms_in_the_cell": {"Ga": 14, "In": 16, "O": 58, "Zn": 13}, "density_g_per_cm3": 6.155, "youngs_modulus_gpa": 100.784, "mean_coordination": 4.86, "mean_bond_length_angstrom": 2.032, "formation_energy_ev_per_atom": -1.801, "static_dielectric_constant": 14.395, "refractive_index": 2.106, "bulk_modulus_gpa": 94.911, "shear_modulus_gpa": 38.089, "electronic_dielectric_constant": 4.215, "hse06_gap_between_levels_at_gamma_ev": 2.468, "failures": [], "structure_from_the_learned_potential": {"cubic_cell_side_angstrom": 10.773, "positions_angstrom": {"Ga": [[9.826, 0.203, 4.091], [8.403, 9.05, 1.385], [7.025, 6.972, 3.128], [3.186, 0.567, 9.697], [1.672, 5.43, 9.642], [5.49, 2.063, 0.556], [6.467, 4.114, 6.421], [5.251, 1.819, 7.244], [4.518, 6.457, 0.48], [3.21, 0.832, 5.544], [4.877, 4.507, 9.065], [8.607, 4.028, 2.68], [8.399, 2.88, 9.796], [6.501, 7.081, 8.656]], "In": [[0.607, 5.144, 2.252], [6.472, 1.127, 3.918], [8.402, 9.787, 8.941], [0.27, 0.457, 7.575], [3.352, 6.912, 3.22], [5.546, 9.731, 7.215], [0.755, 2.543, 10.348], [5.014, 6.755, 5.88], [8.517, 8.809, 5.634], [3.183, 3.392, 1.55], [9.18, 6.348, 10.564], [5.65, 9.514, 0.591], [3.176, 8.137, 8.592], [0.667, 2.717, 4.499], [9.651, 4.351, 7.676], [1.845, 8.803, 5.569]], "O": [[7.21, 2.065, 0.122], [5.927, 3.297, 8.1], [8.112, 10.761, 4.924], [4.275, 8.097, 1.348], [10.676, 9.259, 4.498], [5.213, 4.627, 5.09], [6.797, 8.081, 6.678], [10.693, 1.462, 3.029], [3.984, 8.418, 6.683], [4.242, 5.391, 1.986], [8.197, 7.611, 9.158], [5.054, 2.531, 2.375], [10.265, 6.096, 6.584], [9.075, 10.375, 2.396], [2.123, 4.005, 3.282], [9.122, 2.3, 8.146], [7.18, 5.147, 3.048], [1.433, 7.014, 2.341], [1.567, 7.615, 7.275], [2.413, 1.388, 4.034], [2.232, 1.625, 0.748], [1.821, 1.553, 8.779], [8.511, 7.327, 4.178], [4.42, 3.356, 10.526], [3.131, 4.852, 8.47], [5.323, 8.51, 9.189], [6.524, 2.197, 5.846], [0.233, 6.636, 9.544], [10.085, 4.374, 3.841], [4.389, 0.496, 8.164], [9.686, 2.47, 0.326], [0.65, 4.01, 8.772], [5.429, 7.478, 3.95], [9.457, 5.133, 1.437], [9.926, 8.155, 0.875], [1.999, 10.61, 6.537], [4.612, 0.485, 0.13], [3.677, 2.459, 6.373], [7.593, 10.05, 0.054], [2.945, 8.893, 3.856], [8.21, 4.428, 6.129], [1.579, 4.416, 0.485], [1.274, 9.741, 1.594], [2.387, 9.63, 9.815], [7.101, 7.763, 1.491], [7.201, 0.137, 7.696], [1.435, 3.905, 6.04], [4.91, 0.041, 5.301], [10.258, 1.308, 5.784], [5.959, 10.347, 2.602], [2.896, 6.828, 10.28], [10.238, 10.712, 9.454], [5.744, 5.877, 10.066], [7.926, 2.364, 2.953], [2.996, 6.165, 5.159], [5.792, 5.744, 7.524], [8.454, 4.7, 9.397], [9.752, 9.261, 7.272]], "Zn": [[10.459, 7.557, 7.937], [3.257, 4.081, 5.052], [1.424, 5.845, 6.312], [2.267, 3.205, 7.699], [9.149, 5.693, 5.016], [5.548, 4.223, 3.166], [2.424, 8.427, 0.787], [4.761, 9.47, 3.771], [8.273, 1.401, 6.551], [8.693, 1.269, 1.463], [0.195, 8.521, 2.704], [0.309, 9.685, 10.732], [1.667, 0.663, 2.4]]}}, "structure_relaxed_by_dft": {"cubic_cell_side_angstrom": 10.739, "positions_angstrom": {"Ga": [[9.797, 0.218, 4.072], [8.376, 9.008, 1.388], [6.994, 6.929, 3.096], [3.135, 0.56, 9.698], [1.664, 5.41, 9.614], [5.449, 2.039, 0.557], [6.449, 4.082, 6.399], [5.337, 1.748, 7.296], [4.541, 6.426, 0.489], [3.234, 0.849, 5.563], [4.884, 4.494, 9.03], [8.591, 3.974, 2.637], [8.334, 2.917, 9.744], [6.517, 7.056, 8.623]], "In": [[0.595, 5.13, 2.24], [6.445, 1.106, 3.906], [8.35, 9.848, 8.912], [0.262, 0.474, 7.554], [3.334, 6.87, 3.214], [5.514, 9.676, 7.193], [0.705, 2.52, 10.308], [4.985, 6.717, 5.861], [8.523, 8.767, 5.605], [3.157, 3.371, 1.547], [9.14, 6.356, 10.536], [5.628, 9.465, 0.583], [3.153, 8.096, 8.579], [0.685, 2.715, 4.476], [9.636, 4.359, 7.625], [1.834, 8.778, 5.56]], "O": [[7.159, 2.045, 0.08], [5.978, 3.271, 8.117], [8.082, 10.72, 4.924], [4.262, 8.061, 1.364], [10.633, 9.221, 4.507], [5.198, 4.619, 5.07], [6.797, 8.056, 6.661], [10.697, 1.455, 3.006], [3.961, 8.372, 6.668], [4.24, 5.351, 1.987], [8.204, 7.644, 9.118], [5.02, 2.493, 2.378], [10.211, 6.128, 6.538], [9.047, 10.335, 2.397], [2.125, 4.012, 3.279], [9.097, 2.304, 8.112], [7.171, 5.102, 3.041], [1.431, 6.994, 2.316], [1.54, 7.606, 7.269], [2.454, 1.411, 4.031], [2.217, 1.601, 0.714], [1.796, 1.553, 8.743], [8.496, 7.321, 4.118], [4.383, 3.338, 10.481], [3.136, 4.86, 8.423], [5.314, 8.472, 9.171], [6.514, 2.193, 5.809], [0.233, 6.625, 9.521], [10.058, 4.334, 3.819], [4.335, 0.458, 8.15], [9.61, 2.515, 0.349], [0.643, 4.005, 8.739], [5.412, 7.443, 3.938], [9.42, 5.136, 1.424], [9.91, 8.137, 0.863], [1.978, 10.59, 6.507], [4.584, 0.454, 0.141], [3.735, 2.462, 6.403], [7.574, 10.051, 0.073], [2.922, 8.854, 3.842], [8.195, 4.414, 6.092], [1.558, 4.383, 0.488], [1.275, 9.706, 1.601], [2.326, 9.579, 9.787], [7.074, 7.698, 1.435], [7.083, 0.243, 7.698], [1.427, 3.884, 6.039], [4.915, 0.014, 5.287], [10.234, 1.326, 5.754], [5.957, 10.294, 2.584], [2.907, 6.786, 10.262], [10.194, 0.013, 9.457], [5.777, 5.846, 10.044], [7.893, 2.313, 2.917], [2.971, 6.145, 5.152], [5.782, 5.715, 7.497], [8.419, 4.737, 9.329], [9.699, 9.298, 7.267]], "Zn": [[10.393, 7.571, 7.933], [3.259, 4.049, 5.065], [1.412, 5.83, 6.311], [2.288, 3.187, 7.685], [9.114, 5.678, 4.959], [5.533, 4.185, 3.156], [2.399, 8.363, 0.805], [4.74, 9.426, 3.748], [8.267, 1.426, 6.492], [8.611, 1.216, 1.388], [0.182, 8.499, 2.703], [0.317, 9.666, 10.69], [1.709, 0.643, 2.407]]}}, "run_times": ["r²SCAN response to a field in our DFT code, 4 runs (101 atoms): 26 to 27 s each on one H100."]}